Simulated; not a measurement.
{"formula": "C4H8CuN2O4", "space_group": "P2_1/c", "property": "refractive index and optical absorption", "method": {"name": "r²SCAN+rVV10 by independent particles, moved to HSE06's gap, without excitons, local fields, phonons or spin–orbit coupling", "program": "dft", "known_error": "We have no test on magnets, and in our tests on 54 other crystals with direct gaps over 1.2 eV, it missed the refractive index measured below the gap by 3% on average."}, "notes": ["The onsets share the error of HSE06's gap. In our tests on nine magnetic oxides of copper, HSE06's gap was always wider than the measured one, by 1.4 eV on average.", "The remaining notes are on the crystal's structure and ground state.", "r²SCAN binds monovalent Cu in oxides too weakly against divalent Cu and the metal, by about 0.1 eV for each Cu atom in our test against measurement. So it makes Cu₂O unstable against CuO and Cu, though the real one is stable.", "Without a U, the gap in r²SCAN+rVV10 of a compound with moments on an open d shell can be several times too narrow.", "r²SCAN+rVV10 can choose the wrong magnetic order, or give one to a crystal that really has none."], "caution": "Some of these results are doubtful; see the notes after them.", "structure": {"cell": {"a": 9.307, "b": 5.038, "c": 13.984, "beta": 112.25}, "sites": [["N", "4e", 0.2265, 0.2207, 0.3425], ["N", "4e", 0.2407, 0.7154, 0.1261], ["H", "4e", 0.1175, 0.2404, 0.9521], ["H", "4e", 0.1426, 0.0826, 0.3078], ["H", "4e", 0.1384, 0.7212, 0.0633], ["H", "4e", 0.2893, 0.0545, 0.9776], ["H", "4e", 0.2622, 0.5966, 0.6553], ["H", "4e", 0.326, 0.1139, 0.3774], ["H", "4e", 0.3287, 0.6205, 0.0099], ["H", "4e", 0.4596, 0.7167, 0.6188], ["Cu", "4e", 0.2311, 0.0353, 0.7325], ["C", "4e", 0.0909, 0.6198, 0.3644], ["C", "4e", 0.1831, 0.1246, 0.9164], ["C", "4e", 0.3676, 0.6343, 0.0938], ["C", "4e", 0.4358, 0.133, 0.6383], ["O", "4e", 0.0143, 0.7442, 0.4057], ["O", "4e", 0.1013, 0.6908, 0.2791], ["O", "4e", 0.3728, 0.2536, 0.6936], ["O", "4e", 0.4553, 0.7246, 0.8817]], "relaxed_in": "r²SCAN+rVV10", "starting_structure": "a measured one from the Crystallography Open Database"}, "values": {"refractive_index_at_long_wavelengths": 1.66, "electronic_permittivity": 2.76, "refractive_index_at_589_nm": 1.68, "refractive_index_at_589_nm_by_polarisation": {"at 53° from a": 1.58, "along b": 1.64, "at 31° from c": 1.81}, "birefringence_at_long_wavelengths": 0.213, "birefringence_at_589_nm": 0.23, "abbe_number": 50, "onset_of_direct_absorption_at_1_per_μm_eV": 4.16, "onset_above_band_gap_eV": 0.12, "onset_of_direct_absorption_at_10_per_μm_eV": 5.51, "direct_absorption_at_589_nm_per_μm": 0, "efficiency_of_an_ideal_solar_cell_0.5_μm_thick_by_direct_absorption_percent": 0.0}, "ground_state": {"method": "r²SCAN+rVV10", "program": "dft", "energy_above_hull_meV_per_atom": 133, "magnetic_order": "ferrimagnetic", "kind_of_order_is_decided_in_this_method": false}, "notes_on_the_results": {"notes": ["Every transition is moved up by 2.29 eV, which makes the least direct gap 4.14 eV, as in HSE06. The band gap in HSE06 is 4.04 eV, and without a phonon or the flip of a spin nothing is absorbed between the two.", "The transition across r²SCAN+rVV10's least direct gap, at Γ, is forbidden or nearly so: its Kane energy 2|p|²/m is under 0.01 eV. The first transition at that point whose mean Kane energy is 1 eV or more lies 2.20 eV higher.", "Some polarisation reaches 1 per μm at 4.15 eV, and each has done so by 5.23 eV. But they don't all reach it at once until 5.55 eV.", "Up to 11 eV, the mean ε₂, smoothed by 0.1 eV, has 5 peaks, of which the lowest in energy and the most prominent are 0.82 at 5.6 eV, 1.3 at 6.3 eV, 1.3 at 7.2 eV and 1.9 at 9.7 eV.", "The shift exceeds the gap that it corrects, so the strength of the absorption near the edge is uncertain. Where that absorption is strong, the index is uncertain too, even at long wavelengths. In a magnet one shift for all transitions is crude, and those within an ion's own shell, which colour many such crystals, are missing. Local fields, which are strong in a molecule or a molecular ion, would lower the index most along its bonds, and can halve the birefringence, though they hardly changed a carbonate's.", "The remaining notes are on the crystal's structure and ground state.", "Its volume ends 5% smaller than in the measured structure from which it began. The calculation leaves out thermal and zero-point expansion.", "The magnetic order is undecided, since the lowest states are too close to rank with confidence.", "The gap depends on the order: in r²SCAN+rVV10 and on the same k-points, another state, with opposed spins and no net moment, has a gap that is 0.08 eV wider."]}, "run_times": {"this_property": ["HSE06 single point with band energies (76 atoms, 12 k-points, bands at 6 k-points, spin-polarised): 4.1 min on 32 vCPUs (Intel Xeon).", "r²SCAN+rVV10 single point with independent-particle optics (76 atoms, 60 k-points, 317 bands, k·p interpolation between the k-points, spin-polarised): 4.5 min on 16 vCPUs (Intel Xeon).", "r²SCAN+rVV10 single point with independent-particle optics (76 atoms, 60 k-points, 1 k-point for the optics, 94 empty bands, spin-polarised): 5.7 min on 16 vCPUs (Intel Xeon).", "Together these used 4.9 vCPU-hours."]}}